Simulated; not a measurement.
{"formula": "Pb3ZrTi2O9", "space_group": "Cm", "property": "point defect", "of": {"defect": "Ti vacancy", "site": ["Ti", "2a", 0.6511, 0, 0.1651]}, "method": {"name": "HSE06 supercell at one k-point, with the atoms held where r²SCAN left them after a search in PBEsol, and corrected for its size", "program": "VASP 6.6.1, with our DFT code for the band gap and the permittivities, and pydefect 0.10.1 for the correction"}, "notes": ["At a charge of −2 or above, the vacancy's holes can bond the anions around it in many ways. So further starting structures brought those anions together, or moved one towards the empty site. The most promising new structures, if any, were also relaxed in r²SCAN, and count where it finds them clearly lower. A still lower one isn't ruled out.", "Each charge's spin was chosen at a k-point that splits degenerate levels, and in PBEsol unless another came close there, so a higher one may be the true one. Only the nearest neighbours are listed, so longer bonds may be left out.", "In such a compound of Pb and Ti, HSE06's gap may be too wide as well as too narrow, and the levels' depths err with it.", "The remaining notes are on the crystal's structure and ground state.", "The gap in r²SCAN is typically 20 to 30% too narrow, by our tests."], "caution": "Some of these results are doubtful; see the notes after them.", "values": {"host_band_gap_eV": 3.38, "stable_charges": [1, 0, -4], "further_charges_may_be_stable": true, "transition_levels": [{"charges": "+1/0", "above_valence_band_eV": 0.38, "below_conduction_band_eV": 3.01}, {"charges": "0/-4", "above_valence_band_eV": 0.61, "below_conduction_band_eV": 2.77}]}, "structure": {"cell": {"a": 10.277, "b": 5.603, "c": 7.035, "beta": 85.87}, "sites": [["Pb", "2a", 0, 0, 0], ["Pb", "2a", 0.3346, 0, 0.3257], ["Pb", "2a", 0.6577, 0, 0.6918], ["Zr", "2a", 0.976, 0, 0.4957], ["Ti", "2a", 0.3055, 0, 0.8242], ["Ti", "2a", 0.6511, 0, 0.1651], ["O", "2a", 0.1192, 0, 0.6615], ["O", "2a", 0.4409, 0, -0.0332], ["O", "2a", 0.7878, 0, 0.3039], ["O", "4b", 0.0345, 0.2623, 0.297], ["O", "4b", 0.1962, 0.2527, -0.0254], ["O", "4b", 0.358, 0.2449, 0.6414]], "relaxed_in": "r²SCAN", "starting_structure": "a calculated one from the Materials Project"}, "ground_state": {"method": "r²SCAN", "program": "our DFT code", "energy_above_hull_meV_per_atom": 20, "magnetic_order": "none"}, "notes_on_the_results": {"notes": ["Charges from +2 to −4 were calculated, in a supercell of 90 atoms whose images lie 10.3 Å apart. There, at one mean-value k-point, away from Γ, VASP relaxed 44 defect structures with PBEsol, and then, with r²SCAN, the best at each charge that the defect held. A relaxation stops, often at its first step in the second functional, once it is predicted to gain under 4 meV more in the first or 8 meV in the second, and that gain is counted. One that runs out of steps may have up to 50 meV left. The size correction (after Kumagai and Oba) uses a static permittivity of 22 to 172 by axis. Of two sites it is on the one that is lowest at a charge of −4, by 0.25 eV in PBEsol. Its other charges were started only there, and on another site its levels may differ.", "VASP then ran HSE06 on six of the defect's structures and on the perfect cell, with the atoms held. Those are the states that were stable in r²SCAN or might become so, and the hybrid hasn't tested any other charge. The valence-band top is the perfect cell's highest level, moved by r²SCAN's step from its k-point to the true top, and the gap of 3.4 eV is HSE06's by our DFT code. These values leave out spin–orbit coupling, which narrows the ground state's gap by 0.03 eV.", "As the Fermi level rises through the gap, the defect's charge goes from +1 to 0, then −4. (+1/0) lies 0.38 eV above the valence-band top and 3.01 eV below the conduction-band bottom. (0/−4) lies 0.61 eV above the valence-band top and 2.77 eV below the conduction-band bottom. It takes more than one electron at once (negative U), and there the charge −1 lies 0.25 eV higher, −2 lies 0.32 eV higher and −3 lies 0.57 eV higher.", "Counting from the valence-band top, the study from r²SCAN's energies, in the same gap, has (+1/0) at 0.29 eV; (0/−4) at 0.55 eV.", "At a charge of −4, one Pb atom nearby moves 1.0 Å towards the site, and then has 3 O at 2.23 to 2.47 Å, while one other Pb atom moves 1.0 Å towards the site. At a charge of 0, with two unpaired electrons and 89% of the atoms' spin on two O, one O atom nearby moves 1.8 Å, into the empty site, and then has 1 O at 1.24 Å. At a charge of +1, with one unpaired electron and 78% of the atoms' spin on two O, one O atom nearby moves 1.6 Å, into the empty site, and then has 2 O at 1.32 to 1.41 Å.", "At a charge of +1, HSE06 leaves a force of 1.3 eV/Å, net of any in the perfect cell, on an atom, so that state might gain up to some tenths of an eV by relaxing.", "The study in r²SCAN has these doubts, which the hybrid hasn't tested. With the Fermi level at the valence-band top, Zr on Ti's site and a distant vacancy of Zr together cost 0.5 eV less, so there this vacancy may turn into such a pair."], "on_the_method": {"known_error": "This sort of defect wasn't checked systematically, but donors' levels deeper than 0.1 eV were 0.3 eV from measured ones on average, and anion vacancies' 0.5 eV."}}, "run_times": {"this_property": ["Our DFT code, r²SCAN single point (15 atoms, 48 k-points): 14 s on 4 vCPUs (Intel Xeon).", "Our DFT code, HSE06 single point with band energies (15 atoms, 48 k-points, bands at 4 k-points): 63 s on 16 vCPUs (AMD EPYC).", "Our DFT code, r²SCAN single point with band energies (15 atoms, 90 k-points, bands at 4 k-points): 22 s on 4 vCPUs (Intel Xeon).", "Our DFT code, r²SCAN DFPT Γ-point phonons, permittivity and Born charges with their ground state (15 atoms, 48 k-points, further k-points of its own for the field's response): 40 s on 16 vCPUs (AMD EPYC).", "Our DFT code, r²SCAN DFPT Γ-point phonons with their ground state (15 atoms, 240 k-points): 98 s on 16 vCPUs (AMD EPYC).", "pydefect, finite-size charge corrections, 48 runs: 2 to 15 s each on 4 vCPUs, summing to 2.9 min.", "Its runs, timed or not, include those on the perfect crystal, and the semilocal search for the defect's structures."]}}